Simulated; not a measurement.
{"formula": "NiPd5As", "space_group": "P4/mmm", "property": "magnetocrystalline anisotropy and orbital moments", "method": {"name": "r²SCAN with spin–orbit coupling, in the projected form, by second variation, summed by tetrahedra", "program": "dft", "known_error": "On 20 ferromagnetic metals in our tests, given their measured structures and orders, it had the measured easy direction for 16 and the anisotropy constant within a factor of two for 10, but another order can reverse its sign. r²SCAN has no unique form for spins that can tilt. On 60 random magnets with small cells, in the DFT code but with smearing, older PAW data and coarser k-meshes, the spin–orbit part in its multicollinear form, which we trust less, differed from the projected form's by a median of 21%, and had the other sign for 6. In the projected form, second variation came within 10% of self-consistent runs for 56 of the 58 of those that had both."}, "notes": ["In the calculated order, spins are opposed in half of the Ni–Ni pairs at 3.95 Å and in all at 5.59 Å. The real crystal's pattern can be another.", "The anisotropy is for 0 K, and includes the dipolar energy. We haven't tested the orbital moments against measurements.", "An element's sites are numbered as they come in the structure.", "The remaining notes are on the crystal's structure and ground state.", "r²SCAN can give a metal moments that are too large, or that the real one lacks, and can choose the wrong order."], "caution": "The crystal's structure or ground state is in some doubt; see the notes after the results.", "values": {"anisotropy_constant_MJ_per_m3": 0.071, "anisotropy_energy_meV_per_magnetic_atom": 0.047, "easy_axis": "b", "hard_axis": "a", "direction_is_clear_of_the_k_point_error": true, "orbital_moments_μB": {"spins along b": {"Ni": 0.083, "Pd2": 0.012}, "spins along c": {"Ni": 0.084, "Pd2": 0.008}}}, "structure": {"cell": {"a": 3.953, "c": 6.823}, "sites": [["Ni", "1a", 0, 0, 0], ["Pd", "1c", 0.5, 0.5, 0], ["Pd", "4i", 0, 0.5, 0.2777], ["As", "1d", 0.5, 0.5, 0.5]], "relaxed_in": "r²SCAN", "starting_structure": "a calculated one from the Alexandria database"}, "ground_state": {"method": "r²SCAN", "program": "dft", "energy_above_hull_meV_per_atom": 41, "magnetic_order": "antiferromagnetic"}, "notes_on_the_results": {"notes": ["Spin–orbit coupling is added to the collinear state by second variation. In r²SCAN the spin moments within atomic spheres are Ni ±1.40; Pd2 ±0.09 and 0.00 μB.", "The easiest direction is b. Spins along c cost 0.047 meV per magnetic atom more, and along a, the hardest, 0.170. The barrier between the first two is K = 0.071 MJ/m³, to within about 0.027 from the k-points and how they are summed. The order has less symmetry than the crystal, and this is for the domain whose spins are reversed by the shortest step along b and kept by that along a.", "In meV per magnetic atom, the energy along c less that along b is made of +0.054 from spin–orbit coupling in second variation with smearing, +0.000 from removing the smearing and −0.007 from the dipolar fields between the atoms (without a sample's shape). Half the change in each element's spin–orbit energy is Ni −0.036, Pd +0.077, As +0.017. That splits what two elements cause together equally between them, and would add up to the first part if second order were exact.", "Orbital moments are means over a site's atoms, projected on orthogonalised (Löwdin) atomic orbitals, in second variation, and positive where parallel to the atom's spin.", "The dipolar part is summed over the spin density of the run without spin–orbit coupling. It leaves out each atom's field on itself, taking an atom to be all the points that lie nearest to it.", "In its projected form, r²SCAN sees the spin density only along the direction that is being tested, so a tilt of the spins away from that direction has no exchange field.", "The finest k-mesh has 2,000 points. The directions' energies are summed on it by tetrahedra, which have no smearing but converge more slowly with the k-mesh. The density, the spin and orbital moments and the elements' shares have a Gaussian smearing of 0.1 eV. The PAW data and the cutoff, of 528 eV, are the defaults of the DFT code.", "The remaining notes are on the crystal's structure and ground state.", "In its magnetic order, a distortion strains the crystal by up to 0.5% and shifts atoms by up to 0.02 Å, which is averaged out in the structure that is given."]}, "run_times": {"this_property": ["r²SCAN single point (14 atoms, 250 k-points, spin-polarised): 90 s on 8 vCPUs (Intel Xeon).", "NumPy and SciPy, dipolar sum over the spin density: 9 s on 8 vCPUs (Intel Xeon).", "r²SCAN single point with force-theorem magnetic anisotropy, continued from the converged state (14 atoms, 250 k-points, 2,000-point k-mesh for the non-self-consistent bands, spin-polarised): 11 min on 8 vCPUs (Intel Xeon).", "Together these used 1.7 vCPU-hours."]}}